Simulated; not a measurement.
{"formula": "V5MoRh2", "space_group": "Amm2", "property": "Bader charges", "method": {"name": "r²SCAN, with Bader's analysis of the density", "program": "our DFT code", "known_error": "In our tests on over 100 crystals, our DFT code's and VASP's mean charges of an element differed by 0.01 e in the median, and by about 0.3 e at most, in perchlorates, where our DFT code's match a calculation with all the electrons."}, "notes": ["Sites are numbered by element in the order of the structure's list, and are given only where an element's atoms differ by 0.05 e or more.", "A Bader charge is not an oxidation state: in a salt it's usually smaller, and in an alloy it also counts how the atoms share the space.", "Our own script averages the atoms' charges, and gives any maximum of the density on a bond between two like atoms of a non-metal or metalloid to those atoms.", "Electrons between the atoms, as in an electride, count as an atom's unless the density has a maximum there."], "caution": "The crystal's structure or ground state is in some doubt; see the notes after the results.", "structure": {"cell": {"a": 4.209, "b": 6.051, "c": 8.535}, "sites": [["V", "2a", 0, 0, 0], ["V", "4d", 0, 0.242, 0.2516], ["V", "4e", 0.5, 0.2393, 0.0044], ["Mo", "2b", 0.5, 0, 0.2569], ["Rh", "2a", 0, 0, 0.5116], ["Rh", "2b", 0.5, 0, 0.7484]], "relaxed_in": "r²SCAN", "starting_structure": "a calculated one from the Open Quantum Materials Database"}, "values": {"mean_charges_e": {"V": 0.71, "Mo": -0.63, "Rh": -1.46}, "charges_of_unlike_sites_e": {"V1": 0.37, "V2": 0.8, "V3": 0.79}, "mean_basin_volumes_Å3": {"V": 10.8, "Mo": 17.3, "Rh": 18.7}}, "ground_state": {"method": "r²SCAN", "program": "our DFT code", "energy_above_hull_meV_per_atom": 48, "magnetic_order": "ferrimagnetic", "kind_of_order_is_decided_in_this_method": false}, "notes_on_the_results": {"notes": ["The remaining notes are on the crystal's structure and ground state.", "The magnetic order is undecided, since the lowest states are too close to rank with confidence. DFT often gives a metal weak moments that the real one lacks, so this one's may not be real."]}, "run_times": {"this_property": ["Our DFT code, r²SCAN single point with Bader charges (8 atoms, 768 k-points, spin-polarised): 60 s on 16 vCPUs (AMD EPYC)."]}}